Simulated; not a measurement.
{"formula": "PbTe", "space_group": "Fm-3m", "property": "sound speeds, the Debye temperature, and rough estimates of the thermal conductivity", "method": {"name": "Christoffel's equation for sound, starting from the crystal as relaxed in OFR2", "program": "VASP 6.6.1", "run_in": "OFR2", "by_quantity": ["Debye temperature, longitudinal speed of sound, transverse speed of sound: OFR2, from the elastic constants"], "in_general": "The elastic constants, from strained cells in the ground state's own method, give the speeds and the Debye temperature. Cahill's model gives the conductivity of a glass, and Slack's formula a rough one for the crystal, with no scattering calculated and the anharmonicity guessed from Poisson's ratio. In our test on 51 measured crystals, with r²SCAN's elastic constants, Slack's was typically off by a factor of 2.6, either way. The ground state's own program gives the stresses. Our own scripts fit the elastic constants to them, and apply the published formulas."}, "structure": {"cell": {"a": 6.457}, "sites": [["Pb", "4a", 0, 0, 0], ["Te", "4b", 0.5, 0.5, 0.5]], "relaxed_in": "OFR2", "starting_structure": "a measured one from the Crystallography Open Database"}, "values": {"longitudinal_sound_speed_of_a_polycrystal_in_km/s": 3.13, "shear_sound_speed_of_a_polycrystal_in_km/s": 1.82, "Debye_mean_of_the_sound_speeds_in_km/s": 1.91, "highest_sound_speed_in_any_direction_in_km/s": 3.88, "lowest_sound_speed_in_any_direction_in_km/s": 1.35, "acoustic_impedance_of_a_polycrystal_in_MRayl": 25.9, "Debye_temperature_from_the_elastic_constants_in_K": 176, "least_lattice_thermal_conductivity_at_300_K_by_Cahill's_model_in_W/(m_K)": 0.35, "lattice_thermal_conductivity_at_300_K_by_Slack's_formula_in_W/(m_K)": 9.0}, "notes_on_the_results": {"notes": ["Sound, from the elastic constants by VASP's OFR2: in a polycrystal 3.13 km/s lengthwise and 1.82 in shear, from a bulk modulus of 44.8 GPa, a shear modulus of 27.3 GPa and a density of 8.26 g/cm³. Its acoustic impedance is 25.9 MRayl.", "The three waves' speeds in km/s are 3.88, 1.35 and 1.35 along a. Over all directions they range from 1.35 to 3.88.", "Debye temperature: 176 K, from a mean speed of 1.91 km/s, which is over the single crystal's directions and weights the slowest waves most.", "Cahill's model gives 0.35 W/(m K) at 300 K for the conductivity that its lattice would have as a glass, which is roughly the least that it could have.", "Slack's formula gives 9 W/(m K) at 300 K, for 2 atoms in the primitive cell and a Grüneisen parameter of 1.48, which is only guessed from Poisson's ratio, 0.25. No scattering of phonons was calculated."]}, "run_times": {"this_calculation": ["The learned potential PET-OMat, finite-difference Hessian to precondition DFT's relaxation, 2 runs (2 atoms): 1 s each on 4 vCPUs (AMD EPYC).", "VASP, OFR2 relaxation in a fixed cell for the elastic constants, 2 runs (2 atoms, 7×7×7 k-mesh, 1 step): 52 s each on 4 vCPUs (Intel Xeon).", "Together these used 7.1 vCPU-minutes."]}}